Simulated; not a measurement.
{"formula": "Rb2K3Br5", "space_group": "C2/m", "property": "relaxed structure and formation energy", "method": {"name": "r²SCAN+rVV10", "program": "dft"}, "notes": ["A learned potential took the relaxation's first steps, and DFT finished it. No distortion of lower symmetry was looked for, except any that an order of spins or orbitals brings, so the crystal may be unstable against one.", "The hull is built from a list of measured and predicted phases of these elements, in the same method. Most of those were relaxed by a learned potential and then loosely by DFT, which in a few left the potential's cell as it was.", "A label such as K1 counts that element's sites, in the structure's order.", "The formation energy is relative to bcc Rb, bcc K and solid Br₂.", "Our list of phases has no other structure of this formula, so none was compared.", "The gap of a halide in r²SCAN+rVV10 is typically 25 to 35% too narrow, by our tests."], "structure": {"cell": {"a": 16.996, "b": 4.536, "c": 12.125, "beta": 126.5}, "sites": [["Rb", "4i", 0.1704, 0, 0.7689], ["K", "2a", 0, 0, 0], ["K", "4i", 0.3863, 0, 0.6266], ["Br", "2d", 0, 0.5, 0.5], ["Br", "4i", 0.2069, 0, 0.3028], ["Br", "4i", 0.4018, 0, 0.0837]], "relaxed_in": "r²SCAN+rVV10", "before_relaxation": {"source": "a calculated one from the Alexandria database", "space_group": "C2/m", "cell": {"a": 17.194, "b": 4.743, "c": 12.298, "beta": 125.77}, "sites": [["Rb", "4i", 0.1727, 0, 0.7727], ["K", "2a", 0, 0, 0], ["K", "4i", 0.3853, 0, 0.6265], ["Br", "2d", 0, 0.5, 0.5], ["Br", "4i", 0.2057, 0, 0.3038], ["Br", "4i", 0.4038, 0, 0.0873]]}}, "values": {"formation_energy_eV_per_atom": -1.937, "energy_above_hull_meV_per_atom": 44, "cohesive_energy_eV_per_atom": 3.12, "band_gap_eV": 4.56, "gap_is_direct": true, "least_direct_gap_eV": 4.56, "density_g_per_cm3": 3.04, "volume_Å3_per_atom": 37.57, "magnetic_order": "none", "dimensions_of_bonding": 3, "is_polar": false, "nearest_neighbours_Å": {"K–Br": 3.1, "Rb–Br": 3.49}, "neighbours": {"Rb": "7 Br at 3.49 to 3.60 Å", "K1": "6 Br (2 at 3.24 and 4 at 3.31 Å) [KBr₆ octahedron, angles 86 to 94°]", "K2": "5 Br at 3.10 to 3.24 Å", "Br1": "2 K at 3.10 Å (180° apart) and 4 Rb at 3.60 Å", "Br2": "4 K (2 at 3.16 and 2 at 3.24 Å) and 2 Rb at 3.52 Å", "Br3": "3 K (1 at 3.20 and 2 at 3.31 Å) and 3 Rb (1 at 3.49 and 2 at 3.53 Å)"}, "lowest_mixture_of_other_formulas": [{"formula": "KBr", "space_group": "Fm-3m", "share_of_atoms": 0.6, "formation_energy_eV_per_atom": -1.979, "structure_is_from": "the Materials Project"}, {"formula": "RbBr", "space_group": "Pm-3m", "share_of_atoms": 0.4, "formation_energy_eV_per_atom": -1.985, "structure_is_from": "the Materials Project"}], "energy_above_that_mixture_meV_per_atom": 44}, "notes_on_the_results": {"notes": ["The RbBr in the mixture lies 3 meV per atom below its usual form, which is in space group Fm-3m (COD 9009737).", "The relaxed crystal is itself among the listed phases, one from Alexandria.", "No moments survive from a start with parallel spins.", "The band gap is direct, at Γ."], "on_the_method": {"known_error": "On compounds with a large volume per atom in our tests, it missed measured formation enthalpies by 0.06 eV per atom and volumes by 1.7% on average. Its competing phases and elements may have used any of our builds. Put on one zero, their energies agreed within 0.13 meV per atom in nine of ten, but about one magnetic run in fifty ended in another state."}}, "run_times": {"relaxation_and_ground_state": ["The learned potential PET-MAD, first guess at the structure, which DFT may not use (10 atoms): 12 s on 4 vCPUs (Intel Xeon).", "r²SCAN+rVV10 single point (10 atoms, 24 k-points, spin-polarised): 12 s on 4 vCPUs (Intel Xeon).", "r²SCAN+rVV10 relaxation, 2 runs (10 atoms): 4 s (120 k-points, 2 steps) and 6 s (24 k-points, 5 steps) on 16 vCPUs.", "r²SCAN+rVV10 single point with band energies (10 atoms, 30 k-points, bands at 63 k-points): 5 s on 16 vCPUs (Intel Xeon).", "r²SCAN+rVV10 single point with band energies (10 atoms, 30 k-points, bands at 5 k-points): 8 s on 4 vCPUs (Intel Xeon).", "Together these used 6.1 vCPU-minutes."]}}